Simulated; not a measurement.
{"formula": "PdSb", "space_group": "P6_3/mmc", "property": "phonon-limited electrical resistivity", "method": {"name": "Harmonic phonons and their coupling to the electrons by linear response in r²SCAN, without spin–orbit coupling, and then the Boltzmann equation, whose result our own script scales to the converged plasma energy", "program": "dft", "known_error": "In our tests it gave 0.35 to 1.6 times the measured resistivities of 37 compounds, and typically 0.85 times."}, "notes": ["The mesh of phonons stands for a supercell 11 Å wide. The electrons' smearing of 0.4 eV, with which the phonons were calculated, can hide a weak charge-density wave. For the sums over the Fermi surface, the phonons and their coupling were interpolated onto a much denser mesh.", "The resistivity that is given without an axis is the inverse of the conductivity's mean over directions, the mean free path is a mean too, and the plasma energy a root mean square.", "In our tests on 20 superconductors, λ in r²SCAN was typically 1.5 times the value inferred from experiment."], "caution": "Some of these results are doubtful; see the notes after them.", "values": {"resistivity_300K_microohm_cm": 15, "resistivity_by_axis_300K_microohm_cm": {"a": 14, "c": 16}, "resistivity_rise_300K_percent_per_K": 0.34, "resistivity_77K_microohm_cm": 3.1, "resistivity_of_8nm_wire_along_best_of_three_axes_300K_microohm_cm": 28, "current_weighted_mean_free_path_300K_nm": 7.6, "drude_lifetime_300K_fs": 7.1, "electronic_thermal_conductivity_by_wiedemann_franz_300K_W_per_m_K": 50, "plasma_energy_eV": 6.8, "plasma_energy_by_axis_eV": {"a": 6.9, "c": 6.8}, "root_mean_square_fermi_speed_1e6_m_per_s": 0.94, "states_of_both_spins_at_fermi_level_per_eV_per_atom": 0.42, "electron_phonon_coupling_lambda": 0.54, "transport_electron_phonon_coupling": 0.61, "phonon_energy_below_which_half_of_the_transport_coupling_lies_meV": 8.0, "phonon_energy_below_which_half_of_the_resistivity_at_77K_lies_meV": 7.4}, "structure": {"cell": {"a": 4.11, "c": 5.641}, "sites": [["Pd", "2a", 0, 0, 0], ["Sb", "2c", "1/3", "2/3", 0.25]], "relaxed_in": "r²SCAN", "starting_structure": "a measured one from the Crystallography Open Database"}, "ground_state": {"method": "r²SCAN", "program": "dft", "energy_above_hull_meV_per_atom": 0, "magnetic_order": "none"}, "notes_on_the_results": {"notes": ["In μΩ cm, the resistivity is 1207 times the transport coupling, λ_tr, over the square of the plasma energy in eV, times 0.98 for how fully 300 K excites the phonons, and times 0.95 for the rest: the current favours the states that scatter least, and the bands change within kT of the Fermi level. The rise with temperature and the value at 77 K are by Ziman's formula, which at 77 K lay 10 to 80% above the full Boltzmann equation in our tests.", "The wire is a square one along a, the best of three directions at right angles, whose walls scatter every electron diffusely. Wires in other directions may differ: in our two tests on cubic metals, they gave up to 7% more in NiAl, and about twice as much in ReO₃.", "The mean free path isn't scaled to the converged plasma energy, and its convergence with the mesh for the Fermi surface wasn't checked. With an eighth of the points on the mesh for the Fermi surface, the resistivity comes out within 1%, and the wire's differs by under 1%. The full mesh's density of states is within 3% of the converged one. The phonons' own mesh wasn't refined. At q = (0.5, 0, 0) and q = (0.5, 0, 0.5) in the reciprocal axes of the cell that is given, where a distortion would double the primitive cell, the phonons are merely interpolated, so an instability there could be missed."]}, "run_times": {"this_property": ["r²SCAN single point (4 atoms, 144 k-points): 7 s on 4 vCPUs (Intel Xeon Platinum 8124M).", "r²SCAN relaxation, 2 runs (4 atoms): 7 s (567 k-points, 3 steps) and 25 s (3,072 k-points, 2 steps) on 4 vCPUs (Intel Xeon).", "r²SCAN DFPT electron–phonon coupling with its ground state, Boltzmann resistivity and Eliashberg equations (4 atoms, 486 k-points, 18-point q-mesh, 9,216-point fine k- and q-mesh): 12 min on 16 vCPUs (Intel Xeon).", "Together these used 3.2 vCPU-hours."]}}